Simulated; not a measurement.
{"formula": "Ag2Au8Ge", "space_group": "P4/mmm", "property": "Mössbauer parameters", "of": {"nucleus": "197Au"}, "method": {"name": "r²SCAN", "program": "dft", "known_error": "Those of linear gold(I) were 11 to 38% too small, and those of square-planar gold(III) up to 1.9 mm/s off, most of all where the measured one is near zero."}, "notes": ["Spin–orbit coupling is left out, which can move the gradients at and beside Au. In our tests it moved some heavy elements' by next to nothing, and Bi's in Bi₂Se₃ by over half."], "caution": "Some of these results are doubtful; see the notes after them.", "structure": {"cell": {"a": 4.149, "c": 11.49}, "sites": [["Ag", "2g", 0, 0, 0.3228], ["Au", "2e", 0, 0.5, 0.5], ["Au", "2h", 0.5, 0.5, 0.3241], ["Au", "4i", 0, 0.5, 0.1429], ["Ge", "1a", 0, 0, 0]], "relaxed_in": "r²SCAN", "starting_structure": "a calculated one from the Alexandria database"}, "values": {"sites": {"Au1": {"isomer_shift_mm_per_s": null, "quadrupole_splitting_mm_per_s": -0.5, "Vzz_1e21_V_per_m2": -4.59, "asymmetry": 0.45, "Vzz_axis": "at right angles to c"}, "Au2": {"isomer_shift_mm_per_s": null, "quadrupole_splitting_mm_per_s": -0.42, "Vzz_1e21_V_per_m2": -3.93, "asymmetry": 0, "Vzz_axis": "along c"}, "Au3": {"isomer_shift_mm_per_s": null, "quadrupole_splitting_mm_per_s": 0.45, "Vzz_1e21_V_per_m2": 3.97, "asymmetry": 0.67, "Vzz_axis": "along c"}}}, "ground_state": {"method": "r²SCAN", "program": "dft", "energy_above_hull_meV_per_atom": 47, "magnetic_order": "none"}, "notes_on_the_results": {"notes": ["The parameters are for atoms at rest. Velocities are for the γ ray of 77.3 keV. The splitting has the sign of eQVzz, for the ground level's tabulated quadrupole moment Q of +547 mb (Stone, IAEA, INDC(NDS)-0833, 2021). A site's number counts its element's sites in the structure's order.", "At Au1 the isomer shift comes out as −0.19 mm/s.", "At Au1, a coarser mesh of k-points changes the quadrupole splitting by 0.06 mm/s.", "At Au2 the isomer shift comes out as −0.40 mm/s.", "At Au2, a coarser mesh of k-points changes the quadrupole splitting by 0.06 mm/s.", "At Au3 the isomer shift comes out as +0.82 mm/s.", "At Au3, a coarser mesh of k-points changes the quadrupole splitting by 0.04 mm/s.", "By Löwdin's projections in the DFT code, Au1's d orbitals hold 9.78 electrons, and dxy + dx²−y² − (dxz + dyz)/2 − dz² is +0.01, with z along the axis of Vzz; Au2's d orbitals hold 9.79 electrons, and dxy + dx²−y² − (dxz + dyz)/2 − dz² is +0.01, with z along the axis of Vzz; Au3's d orbitals hold 9.71 electrons, and dxy + dx²−y² − (dxz + dyz)/2 − dz² is +0.01, with z along the axis of Vzz. These counts move charge from anions to cations, so they compare only between sites with like neighbours, and to about 0.03 electron. A positive imbalance makes Vzz more positive, but uneven p orbitals, which aren't counted, often outweigh it.", "The isomer shift is against a source in Pt, from the density at the nucleus by a straight line that is fitted to the measured shifts of 12 sites. It misses those by nearly a fifth of their range, so the shift isn't given as a value."]}, "run_times": {"this_property": ["r²SCAN single point with electric field gradients (11 atoms, 968 k-points): 1.7 min on 4 vCPUs (Intel Xeon).", "r²SCAN single point with electric field gradients on a coarser k-mesh as a check (11 atoms, 432 k-points): 18 s on 4 vCPUs (Intel Xeon).", "r²SCAN single point (11 atoms, 432 k-points): 76 s on 4 vCPUs (Intel Xeon).", "Together these used 13 vCPU-minutes."]}}